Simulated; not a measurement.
{"formula": "Sc3PdSi2", "space_group": "Pnma", "property": "electric field gradients and quadrupole couplings", "method": {"name": "r²SCAN", "program": "our DFT code", "known_error": "In our tests on 74 crystals, none a known magnet or with a U, 83 quadrupole couplings lay typically 10% from the measured ones, but small ones can be far off, and in four salts with nearly degenerate d orbitals Fe's Mössbauer splittings were mostly 1.6 to 3 times too large."}, "notes": ["The gradients are for atoms at rest. Vzz is the tensor's principal value of largest size. A coupling is the size of eQVzz/h, for the isotope's tabulated quadrupole moment Q (Stone, IAEA, INDC(NDS)-0833, 2021). A site's number counts its element's sites in the structure's order.", "The gradient at Pd is what is left of large parts that cancel. In our repeats of gradients over 0.3 × 10²¹ V/m² that passed our other checks, our DFT code's and VASP's sizes differed by over a quarter at 3 of 36 sites of Pd and 12 of 55 of Pt.", "The gradients are those of the magnetic state, whose order, uneven filling of the orbitals or slight distortion can give a site a gradient or an asymmetry that the structure's symmetry forbids. Where it makes a site's atoms differ, the largest is given. An NQR line leaves out the hyperfine field of that order, which would split it."], "caution": "Some of these results are doubtful; see the notes after them.", "values": {"sites": {"Sc1": {"Vzz_1e21_V_per_m2": -1.21, "asymmetry": 0.37, "Vzz_axis": "at 29° to its shortest bond (to Pd)", "isotope": "45Sc", "quadrupole_coupling_size_MHz": 6.45, "highest_NQR_line_MHz": 1.36}, "Sc2": {"Vzz_1e21_V_per_m2": -2.69, "asymmetry": 0.98, "isotope": "45Sc", "quadrupole_coupling_size_MHz": 14.3, "highest_NQR_line_MHz": 2.75}, "Sc3": {"Vzz_1e21_V_per_m2": 1.97, "asymmetry": 0.02, "Vzz_axis": "towards a neighbouring Si", "isotope": "45Sc", "quadrupole_coupling_size_MHz": 10.5, "highest_NQR_line_MHz": 2.25}, "Pd": {"Vzz_1e21_V_per_m2": 17.2, "asymmetry": 0.22, "isotope": "105Pd", "quadrupole_coupling_size_MHz": 274, "highest_NQR_line_MHz": 81.6}, "Si1": {"Vzz_1e21_V_per_m2": 2.02, "asymmetry": 0.63}, "Si2": {"Vzz_1e21_V_per_m2": 1.77, "asymmetry": 0.29}}}, "structure": {"cell": {"a": 10.835, "b": 4.099, "c": 10.257}, "sites": [["Sc", "4c", 0.0501, 0.25, 0.1237], ["Sc", "4c", 0.2175, 0.25, 0.8081], ["Sc", "4c", 0.3695, 0.25, 0.0687], ["Pd", "4c", 0.1245, 0.25, 0.3758], ["Si", "4c", 0.314, 0.25, 0.5108], ["Si", "4c", 0.4919, 0.25, 0.8121]], "relaxed_in": "r²SCAN", "starting_structure": "a calculated one from the Alexandria database"}, "ground_state": {"method": "r²SCAN", "program": "our DFT code", "energy_above_hull_meV_per_atom": 66, "magnetic_order": "ferromagnetic", "kind_of_order_is_decided_in_this_method": false}, "notes_on_the_results": {"notes": ["At Pd, Si1 and Si2, a coarser mesh of k-points may change the gradient by up to a quarter, or by 0.04 × 10²¹ V/m² where it is small.", "Where the asymmetry is near 1, Vzz's sign and axis say little.", "The remaining notes are on the crystal's structure and ground state.", "The magnetic order is undecided, since the lowest states are too close to rank with confidence. DFT often gives a metal weak moments that the real one lacks, so this one's may not be real."]}, "run_times": {"this_property": ["Our DFT code, r²SCAN single point with electric field gradients, 2 runs (24 atoms, spin-polarised): 1.9 min (216 k-points) and 3.1 min (440 k-points) on 16 vCPUs (Intel Xeon)."]}}